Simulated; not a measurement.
{"material": "amorphous Zr₂Al₂O₇", "defect": "interstitial C", "method": "These results are calculated by density functional theory, in the hybrid HSE06 unless a key names another functional. The film is modelled by 6 periodic cells, with no surface, which were chosen from 8 for a low energy and a wide gap. First the learned potential PET-MAD-S 1.6 quenched them from the melt at about 60 K/ps, with springs to keep hot anions from pairing. r²SCAN then aged each by keeping whichever of over 100 local disturbances lowered it, and r²SCAN+rVV10 relaxed it to zero stress. Plain r²SCAN then relaxed its atoms once more. Each site is a random hollow of a cell. The film only relaxes about the defect, and isn't melted or annealed with it, so an impurity that was there during growth may be bonded otherwise. The search can move the defect by a bond or more, and to another place at each charge. Our plane-wave PAW DFT code relaxed each charge at fixed volume and spin, first in r²SCAN (500 eV) from distorted starts and from the neighbouring charges' structures, and then in HSE06 (450 eV) from the best of those, at Γ. Spin–orbit coupling and zero-point motion are left out. Charged cells have Kumagai and Oba's correction, and vertical levels that of Gake et al., both in our own code, with the film's dielectric constants from perturbation theory in r²SCAN, at Γ in one to three of its cells.", "known_error": "In our tests, mostly on vacancies, H and main-group guests in oxides and nitrides, a site's thermodynamic level in HSE06 moved by 0.05 eV in VASP at the same structures (root mean square), by 0.2 in a cell four times as large, and by 0.2 with 60% more starts, which moved a mean of six sites by 0.1. Most hardly moved, and a few by 1 eV or more. Those starts moved HSE06's vertical levels by 0.4 eV, and formation energies in both HSE06 and r²SCAN by 0.2, apart from two sites in Si₃N₄. Where we compared them, HSE06's gaps of such cells lay from about 1.5 eV under measured ones (SiO₂ and AlN) to about 1 over (Nb₂O₅), so whether a level near an edge is in a real film's gap isn't settled.", "check_against_measurements": "In HSE06, eleven vertical levels in amorphous oxides were 0.9 eV from measured absorption, photoemission and detrapping energies (root mean square), which misses our bar of 0.6, though an absorption also has the attraction that these leave out. The error in a change was 1.2 eV, against 2.1 for predicting none. HSE06's thermodynamic levels in two silicate glasses failed against redox potentials in melts: under 80% of pairs were in order, and changes were worse than predicting none. A melt compensates each charge and these cells don't, and the errors follow the defect's charge, by about 1 eV for each unit.", "definitions": "A level is the Fermi level at which two relaxed charges are equal in energy, whatever barrier lies between them. A vertical level keeps the atoms of its first charge, and has no attraction between electron and hole. Each method's edges are its own highest filled and lowest empty levels of the same cell with nothing added. They can be tail states, and they and the film's own traps can lie on the miscoordinated atoms that a fast quench leaves. U is the level at which a charge gains an electron less that at which it loses one. It is given only at sites where every carrier is on or beside the defect, and the spin on the C changes in both steps with no bond between anions made or broken, so its mean needn't be the difference of the mean levels. A carrier counts as spread if under about half of it lies in a sphere of 15 atoms' volume. So small a cell can't hold a shallow, hydrogen-like state. A state with no unpaired electron is spin-restricted. Each method has its own state of each charge, which is the lowest that it found, except that one with a spread carrier has to be 0.7 eV lower to count, and one with a carrier trapped elsewhere 0.5 eV. Charges that weren't tried can be lower, as the film itself can trap further carriers. A bond is any contact within 0.45 Å of the covalent radii's sum that no third atom bridges at over 80°. Formation energies have the Fermi level at the method's own valence edge, and exchange atoms with graphite. They leave out what the glass itself gained, where undoing the defect shows a gain. If the C held all the change, its formal valence would be the charge. An atom's spin or share is that in its Voronoi cell.", "charges_tried": ["+4", "+3", "+2", "+1", "0", "−1", "−2", "−3", "−4"], "site": "2 of 6", "place_angstrom": [1.64, 2.81, 0.12], "the_host_cells_atoms_by_number_of_bonds_in_r2scan": {"Al": {"4": 7, "5": 10, "6": 3}, "O": {"2": 1, "3": 44, "4": 24, "5": 1}, "Zr": {"5": 1, "6": 4, "7": 10, "8": 5}}, "structure_before_relaxing_made_from_the_r2scan_host": {"lattice_angstrom": [[10.906, -0.056, -0.169], [-0.057, 10.584, 0.031], [-0.17, 0.031, 10.558]], "positions_angstrom": {"Al1": [3.55, 3.93, 9.39], "Al2": [6.1, 5.06, 1.66], "Al3": [6.37, 8.73, 8.16], "Al4": [2.34, 6.41, 5.36], "Al5": [7.37, 2.56, -0.12], "Al6": [3.26, 8.27, 7.89], "Al7": [9.19, 10.02, 7.3], "Al8": [7.34, 7.09, 10.39], "Al9": [6.21, 3.18, 7.43], "Al10": [3.85, 9.82, 2.45], "Al11": [1.69, 1.82, 9.35], "Al12": [5.55, 7.2, 3.31], "Al13": [10.15, 10.46, 10.35], "Al14": [8.52, 5.2, 7.94], "Al15": [10.39, 1.71, 5.35], "Al16": [9.75, 10.48, 2.83], "Al17": [2.32, 9.44, 0.17], "Al18": [3.51, 9.02, 5.2], "Al19": [0.51, 7.87, 9.12], "Al20": [1.7, 11.08, 6.83], "O21": [8.63, 7.05, 11.61], "O22": [9.28, 9.27, 5.56], "O23": [7.06, 4.76, 7.01], "O24": [3.32, 0.02, 4.25], "O25": [10.43, 8.75, 7.73], "O26": [4.67, 5.93, 2.3], "O27": [8.99, 6.41, 6.73], "O28": [6.18, 1.02, -0.25], "O29": [7.41, 1.8, 1.68], "O30": [6.36, 7.21, 7.3], "O31": [5.49, 0.22, 2.3], "O32": [6.04, 6.27, 0.26], "O33": [1.94, 3.55, 8.69], "O34": [9.99, 4.17, 8.03], "O35": [9.24, 3.93, 2.27], "O36": [2.39, 9.46, 6.8], "O37": [4.09, 9.04, 0.71], "O38": [6.7, 1.2, 4.71], "O39": [6.93, 7.88, 4.49], "O40": [4.21, 8.38, 3.57], "O41": [0.64, 4.02, 0.69], "O42": [9.15, 10.62, 1.08], "O43": [0.5, 9.16, -0.08], "O44": [4.7, 9.33, 8.39], "O45": [0.96, 0.86, 5.25], "O46": [6.14, 3.69, 0.49], "O47": [4.06, 6.75, 8.67], "O48": [0.84, 3.34, 3.15], "O49": [7.54, 2.78, 8.6], "O50": [1.65, 8.02, 4.74], "O51": [10.92, 3.38, 5.59], "O52": [9.26, 1.2, 6.61], "O53": [9.32, 6.59, 4.29], "O54": [0.67, 1.4, 7.9], "O55": [0.88, 6.72, 7.64], "O56": [3.35, 5.02, 0.09], "O57": [2.49, 0.24, 9.57], "O58": [-0.05, 6.53, 10.08], "O59": [3.41, 3.38, 2.35], "O60": [6.54, 8.3, 1.95], "O61": [11.32, 0.77, 2.28], "O62": [11.07, 1.51, 10.19], "O63": [7.11, 5.95, 2.95], "O64": [2.27, 8.2, 9.41], "O65": [4.89, 4.11, 8.3], "O66": [5.38, 5.88, 4.95], "O67": [2.07, 9.42, 2.02], "O68": [2.35, 6.92, 1.37], "O69": [2.64, 5.55, 3.83], "O70": [3.66, 2.33, 10.12], "O71": [8.97, 2.99, 10.47], "O72": [9.2, 0.17, 8.93], "O73": [9.46, 1.5, 3.8], "O74": [3.62, 7.45, 6.23], "O75": [7.02, 8.71, 9.83], "O76": [3.27, 2.56, 4.76], "O77": [5.43, 3.31, 5.74], "O78": [3.28, 1.29, 7.22], "O79": [8.42, 4.11, 4.71], "O80": [0.2, 5.95, 2.46], "O81": [8.19, 5.76, 9.53], "O82": [10.3, 8.76, 2.85], "O83": [5.84, 3.52, 2.98], "O84": [8.05, 9.89, 3.18], "O85": [5.15, 9.82, 5.7], "O86": [5.7, 1.45, 7.48], "O87": [7.44, 9.72, 7.21], "O88": [2.92, 5.02, 6.4], "O89": [0.59, 5.84, 5.43], "O90": [3.26, 0.96, 1.84], "Zr91": [4.24, 4.26, 4.19], "Zr92": [4.08, 6.97, 0.2], "Zr93": [8.42, 7.77, 2.87], "Zr94": [4.92, 5.83, 7.11], "Zr95": [7.63, 2.58, 3.56], "Zr96": [2.12, 1.52, 3.42], "Zr97": [1.18, 7.86, 2.78], "Zr98": [10.49, 2.47, 1.46], "Zr99": [7.51, 5.91, 5.24], "Zr100": [4.69, 1.32, 5.65], "Zr101": [6.97, 10.15, 1.22], "Zr102": [7.13, 9.82, 5.18], "Zr103": [10.48, 7.59, 5.98], "Zr104": [9.57, 2.16, 8.51], "Zr105": [4.47, 0.68, 8.89], "Zr106": [0.96, 4.65, 7.22], "Zr107": [4.93, 2.12, 1.46], "Zr108": [10.36, 4.63, 3.93], "Zr109": [2.13, 4.92, 1.82], "Zr110": [9.77, 5.38, 10.95], "C111": [1.64, 2.81, 0.12]}}, "gap_in_hse06_ev": 5.45, "gap_in_r2scan_ev": 4.21, "levels": [{"charges": "+4/+3", "above_valence_edge_in_hse06_ev": 4.08, "below_conduction_edge_in_hse06_ev": 1.36, "above_valence_edge_in_r2scan_ev": 3.21, "notes_on_hse06": ["Here a carrier lies mainly on the film's atoms beyond the defect's first neighbours at charge +3, in a trap that the film has anyway or that the defect made."]}, {"charges": "+3/+2", "above_valence_edge_in_hse06_ev": 1.29, "below_conduction_edge_in_hse06_ev": 4.16, "above_valence_edge_in_r2scan_ev": 0.47, "notes_on_hse06": ["Here a carrier lies mainly on the film's atoms beyond the defect's first neighbours at charge +3, in a trap that the film has anyway or that the defect made."]}, {"charges": "+2/+1", "above_valence_edge_in_hse06_ev": 3.88, "below_conduction_edge_in_hse06_ev": 1.57, "above_valence_edge_in_r2scan_ev": 2.98}, {"charges": "+1/0", "above_valence_edge_in_hse06_ev": 3.9, "below_conduction_edge_in_hse06_ev": 1.55, "above_valence_edge_in_r2scan_ev": 2.74, "notes_on_hse06": ["Here neither charge is the lowest anywhere in the gap."]}, {"charges": "0/−1", "above_valence_edge_in_hse06_ev": 3.81, "below_conduction_edge_in_hse06_ev": 1.63, "above_valence_edge_in_r2scan_ev": 2.9, "notes_on_hse06": ["Here neither charge is the lowest anywhere in the gap."]}, {"charges": "−1/−2", "above_valence_edge_in_hse06_ev": 3.79, "below_conduction_edge_in_hse06_ev": 1.66, "above_valence_edge_in_r2scan_ev": 3.06, "notes_on_hse06": ["Here neither charge is the lowest anywhere in the gap."]}, {"charges": "−2/−3", "above_valence_edge_in_hse06_ev": 3.94, "below_conduction_edge_in_hse06_ev": 1.5, "above_valence_edge_in_r2scan_ev": 2.96, "notes_on_hse06": ["Here neither charge is the lowest anywhere in the gap."]}, {"charges": "−3/−4", "above_valence_edge_in_hse06_ev": 3.42, "below_conduction_edge_in_hse06_ev": 2.03, "above_valence_edge_in_r2scan_ev": 2.53}, {"charges": "+4/+2", "above_valence_edge_in_hse06_ev": 2.69, "below_conduction_edge_in_hse06_ev": 2.76, "above_valence_edge_in_r2scan_ev": 1.84}, {"charges": "+1/−1", "above_valence_edge_in_hse06_ev": 3.86, "below_conduction_edge_in_hse06_ev": 1.59, "above_valence_edge_in_r2scan_ev": 2.82, "notes_on_hse06": ["Here neither charge is the lowest anywhere in the gap."]}, {"charges": "0/−2", "above_valence_edge_in_hse06_ev": 3.8, "below_conduction_edge_in_hse06_ev": 1.65, "above_valence_edge_in_r2scan_ev": 2.98, "notes_on_hse06": ["Here neither charge is the lowest anywhere in the gap."]}, {"charges": "−2/−4", "above_valence_edge_in_hse06_ev": 3.68, "below_conduction_edge_in_hse06_ev": 1.76, "above_valence_edge_in_r2scan_ev": 2.74}, {"charges": "+2/−4", "above_valence_edge_in_hse06_ev": 3.79, "below_conduction_edge_in_hse06_ev": 1.66, "above_valence_edge_in_r2scan_ev": 2.86}], "vertical_levels": [{"from_charge": "+2", "to_charge": "+3", "above_valence_edge_in_hse06_ev": -0.27, "below_conduction_edge_in_hse06_ev": 5.71, "notes_on_hse06": ["Here it lies within the valence band."]}, {"from_charge": "+2", "to_charge": "+1", "above_valence_edge_in_hse06_ev": 5.09, "below_conduction_edge_in_hse06_ev": 0.35}, {"from_charge": "+1", "to_charge": "+2", "above_valence_edge_in_hse06_ev": 2.47, "below_conduction_edge_in_hse06_ev": 2.98}, {"from_charge": "+1", "to_charge": "0", "above_valence_edge_in_hse06_ev": 5.14, "below_conduction_edge_in_hse06_ev": 0.3}, {"from_charge": "0", "to_charge": "+1", "above_valence_edge_in_hse06_ev": 1.19, "below_conduction_edge_in_hse06_ev": 4.25}, {"from_charge": "0", "to_charge": "−1", "above_valence_edge_in_hse06_ev": 5.13, "below_conduction_edge_in_hse06_ev": 0.31}, {"from_charge": "−1", "to_charge": "0", "above_valence_edge_in_hse06_ev": 2.42, "below_conduction_edge_in_hse06_ev": 3.02}, {"from_charge": "−1", "to_charge": "−2", "above_valence_edge_in_hse06_ev": 5.54, "below_conduction_edge_in_hse06_ev": -0.1, "notes_on_hse06": ["Here it lies within the conduction band."]}, {"from_charge": "−2", "to_charge": "−1", "above_valence_edge_in_hse06_ev": 2.37, "below_conduction_edge_in_hse06_ev": 3.08}, {"from_charge": "−3", "to_charge": "−2", "above_valence_edge_in_hse06_ev": 1.54, "below_conduction_edge_in_hse06_ev": 3.9}, {"from_charge": "−3", "to_charge": "−4", "above_valence_edge_in_hse06_ev": 4.32, "below_conduction_edge_in_hse06_ev": 1.12}, {"from_charge": "−4", "to_charge": "−3", "above_valence_edge_in_hse06_ev": 2.29, "below_conduction_edge_in_hse06_ev": 3.15}], "u_by_charge_in_hse06_ev": {"+1": 0.02, "0": -0.08, "−1": -0.03, "−2": 0.16, "−3": -0.52}, "states_in_hse06": [{"charge": "+4", "unpaired_electrons": 0, "lowest_of_the_charges_tried_at_fermi_levels": "below 2.69 eV", "formation_energy_in_r2scan_ev": -5.01, "correction_included_in_hse06_ev": 1.55, "bonds_of_the_added_C": "O at 1.25, O at 1.27, O at 1.32 Å", "unpaired_electrons_tried_in_either_method": [0], "starts": {"HSE06": 1, "r²SCAN": 14}, "largest_force_ev_per_angstrom": 0.019, "relaxed_positions_of_atoms_that_moved_over_0.15_angstrom": {"Al1": [4.29, 3.99, 9.84], "Al3": [6.63, 8.81, 8.35], "Al4": [2.21, 6.4, 5.46], "Al6": [2.83, 8.01, 7.74], "Al8": [7.31, 7.2, 10.74], "Al11": [1.81, 1.79, 9.5], "Al12": [5.45, 7.07, 3.59], "Al13": [9.41, 9.6, 10.18], "Al14": [7.89, 5.97, 8.03], "Al15": [10.33, 1.46, 5.21], "Al17": [2.17, 9.42, 0.24], "Al18": [3.71, 9.1, 5.28], "O21": [8.81, 6.97, 11.73], "O24": [3.42, 0.13, 4.32], "O25": [10.22, 8.65, 7.81], "O26": [4.59, 5.81, 2.57], "O30": [6.52, 7.13, 7.86], "O33": [1.44, 4.72, 8.41], "O34": [10.18, 4.26, 8.31], "O36": [2.59, 9.55, 6.81], "O41": [0.63, 4.16, 0.65], "O43": [0.26, 8.86, -0.06], "O44": [5.06, 9.37, 8.78], "O46": [5.91, 3.68, 0.39], "O47": [3.92, 6.79, 8.57], "O50": [1.28, 7.82, 4.77], "O51": [10.89, 3.11, 5.32], "O52": [9.44, 1.19, 6.67], "O54": [1.08, 1.95, 7.81], "O55": [1.21, 7.29, 7.37], "O56": [3.47, 5.02, 0.19], "O58": [0.03, 6.12, 9.48], "O59": [3.42, 3.28, 2.52], "O60": [6.87, 8.3, 1.57], "O62": [11.14, 1.83, 10.06], "O70": [3.46, 2.44, 9.98], "O73": [9.39, 1.39, 3.71], "O75": [7.74, 8.75, 9.83], "O76": [2.92, 2.72, 5.01], "O81": [8.13, 5.83, 9.72], "O88": [3.2, 4.98, 6.23], "O89": [0.67, 5.44, 5.72], "Zr92": [3.95, 7.07, 0.08], "Zr98": [10.59, 2.42, 1.32], "Zr99": [7.62, 5.75, 5.14], "Zr106": [1.62, 3.67, 6.5], "Zr110": [9.62, 5.22, 11.1], "C111": [0.45, 5.0, -1.79]}}, {"charge": "+3", "unpaired_electrons": 1, "carriers": "some trapped elsewhere in the film", "formation_energy_in_r2scan_ev": -1.81, "correction_included_in_hse06_ev": 1.36, "bonds_of_the_added_C": "O at 1.25, O at 1.28, O at 1.32 Å", "atoms_with_most_spin": [{"atom": "Zr107", "spin": 0.28, "from_the_added_atom_angstrom": 6.5, "bonds": "O at 2.02, O at 2.11, O at 2.13, O at 2.23, O at 2.30, O at 2.38, O at 2.52 Å"}, {"atom": "Zr100", "spin": 0.2, "from_the_added_atom_angstrom": 6.6, "bonds": "O at 2.06, O at 2.07, O at 2.14, O at 2.15, O at 2.22, O at 2.25, O at 2.42 Å"}, {"atom": "Zr91", "spin": 0.1, "from_the_added_atom_angstrom": 6.1, "bonds": "O at 2.13, O at 2.15, O at 2.16, O at 2.19, O at 2.21, O at 2.24, O at 2.35, O at 2.36 Å"}], "other_minima": [{"uncorrected_energy_over_this_in_hse06_ev": 0.64, "unpaired_electrons": 1}, {"uncorrected_energy_over_this_in_hse06_ev": 0.66, "unpaired_electrons": 1, "carriers": "on or beside the defect"}], "unpaired_electrons_tried_in_either_method": [1], "starts": {"HSE06": 3, "r²SCAN": 29}, "largest_force_ev_per_angstrom": 0.041, "relaxed_positions_of_atoms_that_moved_over_0.15_angstrom": {"Al1": [4.27, 3.95, 9.86], "Al3": [6.62, 8.81, 8.35], "Al4": [2.22, 6.38, 5.44], "Al6": [2.83, 8.0, 7.75], "Al8": [7.32, 7.2, 10.73], "Al11": [1.79, 1.76, 9.45], "Al12": [5.43, 7.07, 3.6], "Al13": [9.4, 9.6, 10.17], "Al14": [7.88, 5.97, 8.02], "Al15": [10.32, 1.47, 5.21], "Al18": [3.69, 9.09, 5.29], "Al20": [1.84, 11.11, 6.77], "O21": [8.82, 6.98, 11.72], "O25": [10.22, 8.65, 7.8], "O26": [4.59, 5.85, 2.54], "O30": [6.52, 7.13, 7.85], "O31": [5.49, 0.09, 2.41], "O33": [1.42, 4.71, 8.42], "O34": [10.16, 4.25, 8.33], "O36": [2.56, 9.52, 6.81], "O41": [0.61, 4.17, 0.65], "O43": [0.25, 8.86, -0.07], "O44": [5.05, 9.39, 8.76], "O46": [5.88, 3.66, 0.43], "O47": [3.93, 6.79, 8.57], "O50": [1.29, 7.82, 4.77], "O51": [10.88, 3.11, 5.32], "O52": [9.43, 1.19, 6.67], "O54": [1.09, 1.92, 7.76], "O55": [1.2, 7.28, 7.38], "O58": [0.01, 6.12, 9.48], "O60": [6.89, 8.3, 1.56], "O62": [11.12, 1.84, 10.03], "O70": [3.41, 2.44, 9.83], "O75": [7.74, 8.74, 9.81], "O76": [2.85, 2.74, 5.03], "O81": [8.13, 5.83, 9.72], "O83": [5.95, 3.65, 2.97], "O88": [3.19, 4.98, 6.24], "O89": [0.67, 5.45, 5.71], "Zr92": [3.95, 7.05, 0.09], "Zr98": [10.6, 2.41, 1.31], "Zr99": [7.62, 5.77, 5.14], "Zr106": [1.61, 3.67, 6.51], "Zr107": [4.94, 2.05, 1.79], "Zr110": [9.61, 5.22, 11.12], "C111": [0.43, 5.0, -1.78]}}, {"charge": "+2", "unpaired_electrons": 0, "carriers": "on or beside the defect", "lowest_of_the_charges_tried_at_fermi_levels": "above 2.69 eV and below 3.79 eV", "formation_energy_in_r2scan_ev": -1.34, "correction_included_in_hse06_ev": 0.31, "bonds_of_the_added_C": "O at 1.28, O at 1.28, Zr at 2.31 Å", "other_minima": [{"uncorrected_energy_over_this_in_hse06_ev": 0.14, "unpaired_electrons": 0}], "unpaired_electrons_tried_in_either_method": [0, 2], "starts": {"HSE06": 2, "r²SCAN": 35}, "largest_force_ev_per_angstrom": 0.039, "relaxed_positions_of_atoms_that_moved_over_0.15_angstrom": {"Al1": [3.59, 4.09, 9.3], "Al2": [6.13, 5.29, 1.16], "Al3": [6.61, 8.62, 8.16], "Al5": [7.3, 2.57, -0.29], "Al6": [2.84, 7.95, 7.59], "Al7": [9.15, 9.85, 7.28], "Al8": [7.51, 7.1, 10.62], "Al10": [3.69, 10.02, 2.42], "Al11": [2.03, 1.98, 9.02], "Al12": [5.15, 7.01, 3.6], "Al13": [9.35, 9.18, 10.24], "Al14": [8.43, 4.82, 8.23], "Al15": [10.38, 1.82, 5.57], "Al16": [9.87, 10.04, 2.66], "Al17": [2.09, 9.54, 0.1], "Al19": [0.57, 7.83, 8.97], "O21": [9.22, 7.49, 11.29], "O22": [8.97, 8.79, 5.66], "O23": [7.0, 4.9, 7.12], "O24": [3.12, -0.05, 4.19], "O25": [10.55, 8.68, 7.52], "O26": [4.94, 5.81, 2.34], "O27": [9.36, 6.0, 6.92], "O28": [6.22, 1.09, -0.03], "O29": [7.76, 1.76, 2.24], "O30": [6.47, 7.39, 6.88], "O31": [5.38, 0.34, 2.45], "O32": [6.0, 6.53, -0.16], "O33": [2.02, 3.78, 8.48], "O34": [9.96, 3.91, 8.52], "O35": [9.61, 4.28, 2.09], "O37": [4.03, 9.43, 0.61], "O38": [6.7, 0.9, 4.98], "O39": [6.8, 7.67, 4.08], "O40": [4.0, 8.38, 3.46], "O41": [1.14, 4.06, 0.53], "O42": [9.13, 10.2, 1.06], "O43": [0.37, 8.93, -0.23], "O44": [5.09, 9.15, 8.87], "O45": [0.91, 0.94, 5.37], "O47": [3.96, 6.79, 8.39], "O48": [0.76, 3.3, 3.51], "O49": [7.57, 3.01, 8.57], "O50": [1.51, 7.94, 4.82], "O51": [10.66, 3.47, 6.05], "O52": [9.33, 1.01, 6.7], "O55": [1.32, 6.93, 7.38], "O56": [3.68, 5.26, -0.02], "O58": [0.16, 6.19, 9.51], "O59": [3.35, 3.55, 2.39], "O60": [7.03, 8.48, 1.34], "O61": [11.0, 0.78, 2.63], "O62": [11.54, 2.05, 10.11], "O63": [7.63, 6.02, 1.75], "O64": [2.3, 8.32, 9.3], "O66": [5.53, 5.75, 4.9], "O67": [1.9, 9.56, 1.91], "O68": [2.78, 7.22, 1.23], "O69": [2.8, 5.85, 3.67], "O70": [3.65, 2.45, 10.02], "O71": [8.83, 2.26, 10.56], "O72": [9.31, -0.11, 8.97], "O73": [9.39, 2.3, 4.14], "O74": [3.63, 7.42, 6.0], "O75": [7.86, 8.35, 9.39], "O76": [3.38, 2.43, 4.8], "O77": [5.71, 3.09, 5.7], "O78": [3.21, 1.27, 7.41], "O79": [8.11, 4.37, 4.7], "O80": [0.63, 6.17, 2.06], "O81": [8.28, 5.59, 9.81], "O82": [10.43, 8.45, 2.97], "O83": [5.68, 3.18, 3.1], "O84": [8.19, 9.79, 3.35], "O85": [5.0, 9.73, 5.72], "O86": [5.6, 1.46, 7.72], "O88": [3.3, 4.94, 6.03], "O89": [0.63, 5.66, 5.48], "O90": [3.1, 1.15, 1.92], "Zr92": [4.21, 7.48, -0.21], "Zr93": [8.45, 7.63, 2.7], "Zr95": [7.28, 2.59, 4.13], "Zr96": [1.93, 1.62, 3.55], "Zr97": [1.49, 7.86, 2.78], "Zr98": [9.79, 2.31, 1.96], "Zr99": [7.67, 6.15, 5.57], "Zr100": [4.68, 1.2, 5.84], "Zr101": [7.04, 10.44, 1.57], "Zr102": [7.0, 9.53, 5.23], "Zr103": [10.6, 7.54, 5.77], "Zr104": [9.73, 1.8, 8.67], "Zr105": [4.49, 0.45, 9.14], "Zr106": [0.53, 4.88, 7.62], "Zr107": [4.75, 2.22, 1.53], "Zr108": [10.23, 4.42, 4.19], "Zr109": [2.55, 5.24, 1.66], "Zr110": [10.0, 5.56, 10.99], "C111": [0.56, 2.93, 0.64]}}, {"charge": "+1", "unpaired_electrons": 1, "carriers": "on or beside the defect", "formation_energy_in_r2scan_ev": 1.64, "correction_included_in_hse06_ev": 0.05, "bonds_of_the_added_C": "O at 1.32, O at 1.34, Zr at 2.24 Å", "atoms_with_most_spin": [{"atom": "C111", "spin": 0.48}, {"atom": "Zr110", "spin": 0.14, "from_the_added_atom_angstrom": 2.6, "bonds": "O at 2.06, O at 2.08, O at 2.13, O at 2.22, O at 2.24, O at 2.27, O at 2.85 Å"}], "other_minima": [{"uncorrected_energy_over_this_in_hse06_ev": 0.27, "unpaired_electrons": 1}], "unpaired_electrons_tried_in_either_method": [1], "starts": {"HSE06": 2, "r²SCAN": 36}, "largest_force_ev_per_angstrom": 0.036, "relaxed_positions_of_atoms_that_moved_over_0.15_angstrom": {"Al1": [3.58, 4.08, 9.31], "Al2": [6.07, 5.3, 1.12], "Al3": [6.62, 8.61, 8.17], "Al5": [7.28, 2.57, -0.3], "Al6": [2.86, 7.97, 7.57], "Al7": [9.16, 9.85, 7.29], "Al8": [7.57, 7.01, 10.59], "Al10": [3.69, 10.03, 2.42], "Al11": [1.95, 2.0, 9.14], "Al12": [5.15, 7.01, 3.6], "Al13": [9.35, 9.12, 10.25], "Al14": [8.44, 4.81, 8.23], "Al15": [10.39, 1.82, 5.58], "Al16": [9.86, 10.05, 2.67], "Al17": [2.1, 9.53, 0.1], "Al19": [0.59, 7.84, 8.95], "O21": [9.22, 7.43, 11.3], "O22": [8.98, 8.8, 5.67], "O23": [6.99, 4.91, 7.13], "O24": [3.12, -0.04, 4.17], "O25": [10.56, 8.68, 7.51], "O26": [4.9, 5.83, 2.32], "O27": [9.35, 6.0, 6.91], "O28": [6.19, 1.1, -0.03], "O29": [7.77, 1.76, 2.27], "O30": [6.46, 7.39, 6.88], "O31": [5.38, 0.34, 2.45], "O32": [6.03, 6.54, -0.21], "O33": [2.02, 3.78, 8.49], "O34": [9.97, 3.91, 8.51], "O35": [9.54, 4.33, 2.2], "O37": [4.03, 9.45, 0.6], "O38": [6.72, 0.91, 5.0], "O39": [6.8, 7.68, 4.08], "O40": [4.0, 8.38, 3.45], "O41": [1.26, 4.15, 0.52], "O42": [9.13, 10.13, 1.07], "O43": [0.39, 8.9, -0.23], "O44": [5.1, 9.16, 8.87], "O45": [0.93, 0.96, 5.37], "O47": [3.96, 6.8, 8.38], "O48": [0.75, 3.32, 3.53], "O49": [7.57, 3.01, 8.57], "O50": [1.52, 7.95, 4.8], "O51": [10.67, 3.47, 6.07], "O52": [9.35, 1.0, 6.71], "O55": [1.35, 6.94, 7.34], "O56": [3.77, 5.26, -0.02], "O58": [0.18, 6.2, 9.44], "O59": [3.35, 3.54, 2.41], "O60": [7.0, 8.49, 1.35], "O61": [10.98, 0.8, 2.63], "O62": [11.4, 2.15, 10.07], "O63": [7.56, 6.02, 1.76], "O64": [2.32, 8.34, 9.27], "O66": [5.53, 5.75, 4.89], "O67": [1.89, 9.57, 1.91], "O68": [2.78, 7.25, 1.19], "O69": [2.82, 5.85, 3.69], "O70": [3.63, 2.45, 10.03], "O71": [8.77, 2.17, 10.57], "O72": [9.32, -0.14, 8.98], "O73": [9.4, 2.31, 4.16], "O74": [3.65, 7.42, 5.99], "O75": [7.88, 8.29, 9.37], "O76": [3.37, 2.42, 4.81], "O77": [5.7, 3.09, 5.71], "O78": [3.26, 1.22, 7.39], "O79": [8.09, 4.37, 4.74], "O80": [0.66, 6.15, 2.05], "O81": [8.32, 5.51, 9.83], "O82": [10.43, 8.46, 2.98], "O83": [5.68, 3.19, 3.11], "O84": [8.18, 9.8, 3.36], "O85": [5.0, 9.73, 5.7], "O86": [5.61, 1.47, 7.73], "O88": [3.3, 4.94, 6.04], "O89": [0.63, 5.67, 5.47], "O90": [3.1, 1.14, 1.91], "Zr92": [4.24, 7.51, -0.23], "Zr93": [8.44, 7.61, 2.64], "Zr95": [7.3, 2.59, 4.13], "Zr96": [1.91, 1.64, 3.52], "Zr97": [1.47, 7.86, 2.75], "Zr98": [9.81, 2.38, 1.94], "Zr99": [7.67, 6.16, 5.56], "Zr100": [4.69, 1.19, 5.84], "Zr101": [7.06, 10.45, 1.56], "Zr102": [7.01, 9.53, 5.22], "Zr103": [10.61, 7.55, 5.75], "Zr104": [9.72, 1.79, 8.71], "Zr105": [4.46, 0.47, 9.13], "Zr106": [0.54, 4.89, 7.62], "Zr107": [4.75, 2.21, 1.55], "Zr108": [10.21, 4.43, 4.21], "Zr109": [2.6, 5.26, 1.66], "Zr110": [10.14, 5.39, 10.94], "C111": [0.47, 3.09, 0.65]}}, {"charge": "0", "unpaired_electrons": 0, "carriers": "on or beside the defect", "formation_energy_in_r2scan_ev": 4.39, "bonds_of_the_added_C": "O at 1.26, Al at 2.24, Zr at 2.41 Å", "unpaired_electrons_tried_in_either_method": [0, 2], "starts": {"HSE06": 1, "r²SCAN": 40}, "largest_force_ev_per_angstrom": 0.033, "relaxed_positions_of_atoms_that_moved_over_0.15_angstrom": {"Al1": [3.36, 4.01, 9.16], "Al5": [7.17, 2.54, -0.39], "Al6": [3.36, 8.39, 7.89], "Al8": [7.51, 6.88, 10.27], "Al9": [6.06, 3.25, 7.35], "Al11": [1.78, 1.58, 10.48], "Al13": [10.04, 10.0, 10.55], "Al14": [8.34, 4.75, 7.99], "Al15": [10.34, 1.87, 5.58], "Al16": [9.69, 10.21, 3.86], "Al17": [2.35, 9.09, 0.27], "Al18": [3.34, 9.04, 5.24], "Al19": [0.61, 7.74, 8.95], "Al20": [1.67, 11.22, 7.21], "O21": [8.8, 7.0, 11.5], "O22": [9.44, 9.44, 5.51], "O23": [6.9, 4.89, 6.91], "O25": [10.38, 8.58, 7.65], "O26": [4.69, 6.0, 2.13], "O27": [9.22, 6.07, 6.73], "O29": [7.7, 1.62, 2.2], "O30": [6.43, 7.43, 6.8], "O31": [5.16, 0.44, 2.3], "O32": [6.22, 6.12, 0.24], "O33": [1.88, 4.1, 8.28], "O34": [9.8, 3.77, 7.92], "O35": [9.39, 4.0, 1.96], "O36": [2.38, 9.59, 6.94], "O37": [4.16, 8.91, 0.82], "O38": [6.54, 0.93, 4.88], "O39": [6.98, 7.79, 4.36], "O41": [-0.04, 3.52, -0.17], "O42": [8.88, 9.86, 1.11], "O43": [0.52, 8.8, -0.05], "O45": [0.93, 1.01, 5.62], "O46": [6.11, 3.56, 0.56], "O47": [4.48, 6.98, 8.61], "O48": [0.59, 3.08, 3.08], "O49": [7.39, 3.16, 8.55], "O51": [10.84, 3.52, 5.54], "O52": [9.52, 1.16, 6.94], "O54": [0.92, 1.43, 8.6], "O55": [1.1, 6.89, 7.29], "O56": [3.42, 5.16, -0.11], "O57": [2.65, 0.08, 9.94], "O58": [0.11, 6.16, 9.57], "O59": [3.46, 3.68, 2.31], "O61": [10.94, 0.48, 2.83], "O62": [10.9, 1.02, 10.81], "O64": [2.36, 8.08, 9.32], "O65": [4.76, 4.2, 8.12], "O66": [5.46, 5.86, 4.79], "O68": [2.39, 7.14, 1.2], "O69": [2.6, 5.83, 3.68], "O70": [3.55, 2.45, 10.04], "O71": [8.63, 2.12, 10.55], "O72": [9.34, -0.1, 9.03], "O73": [9.26, 1.56, 4.21], "O75": [7.1, 8.39, 9.61], "O76": [3.29, 2.49, 4.58], "O77": [5.6, 3.16, 5.55], "O80": [0.35, 5.95, 2.32], "O81": [8.36, 5.53, 9.54], "O82": [10.34, 8.57, 3.15], "O84": [7.98, 9.84, 3.43], "O85": [4.94, 9.79, 5.79], "O88": [3.28, 5.05, 5.99], "O89": [0.59, 5.84, 5.27], "O90": [2.71, 1.41, 1.67], "Zr92": [4.36, 7.0, 0.13], "Zr93": [8.41, 7.79, 2.7], "Zr94": [4.93, 5.95, 6.95], "Zr95": [7.29, 2.51, 3.99], "Zr96": [1.82, 1.38, 3.51], "Zr98": [9.79, 1.98, 1.81], "Zr101": [6.98, 10.31, 1.47], "Zr102": [6.88, 9.57, 5.32], "Zr104": [9.89, 1.87, 8.87], "Zr106": [0.45, 4.87, 7.32], "Zr107": [4.66, 2.26, 1.46], "Zr109": [2.33, 5.18, 1.68], "Zr110": [10.02, 5.41, 10.93], "C111": [1.12, 3.59, 0.32]}}, {"charge": "−1", "unpaired_electrons": 1, "carriers": "on or beside the defect", "formation_energy_in_r2scan_ev": 7.29, "correction_included_in_hse06_ev": 0.04, "bonds_of_the_added_C": "O at 1.37, Al at 2.24, Zr at 2.26 Å", "atoms_with_most_spin": [{"atom": "C111", "spin": 0.69}, {"atom": "O41", "spin": 0.1, "from_the_added_atom_angstrom": 1.4, "bonds": "C at 1.37, Zr at 2.10, Zr at 2.25, Zr at 2.31 Å"}], "unpaired_electrons_tried_in_either_method": [1, 3], "starts": {"HSE06": 1, "r²SCAN": 33}, "largest_force_ev_per_angstrom": 0.02, "relaxed_positions_of_atoms_that_moved_over_0.15_angstrom": {"Al1": [3.31, 4.0, 9.15], "Al5": [7.13, 2.51, -0.42], "Al6": [3.37, 8.39, 7.89], "Al8": [7.52, 6.87, 10.28], "Al9": [6.05, 3.26, 7.35], "Al11": [1.76, 1.61, 10.52], "Al13": [10.03, 9.94, 10.55], "Al14": [8.33, 4.74, 8.0], "Al15": [10.34, 1.89, 5.63], "Al16": [9.69, 10.27, 3.86], "Al17": [2.33, 9.08, 0.26], "Al18": [3.36, 9.05, 5.23], "Al19": [0.61, 7.74, 8.91], "Al20": [1.67, 11.22, 7.21], "O21": [8.81, 6.96, 11.51], "O22": [9.42, 9.47, 5.51], "O23": [6.89, 4.89, 6.93], "O25": [10.39, 8.59, 7.61], "O26": [4.72, 5.99, 2.17], "O27": [9.22, 6.07, 6.73], "O28": [6.06, 1.04, -0.14], "O29": [7.76, 1.61, 2.21], "O30": [6.44, 7.42, 6.8], "O31": [5.17, 0.43, 2.29], "O32": [6.22, 6.12, 0.26], "O33": [1.89, 4.13, 8.18], "O34": [9.8, 3.76, 8.0], "O35": [9.31, 4.01, 2.04], "O36": [2.39, 9.6, 6.95], "O37": [4.14, 8.89, 0.82], "O38": [6.53, 0.96, 4.86], "O39": [6.99, 7.83, 4.36], "O41": [-0.25, 3.38, 0.09], "O42": [8.89, 9.69, 1.12], "O43": [0.51, 8.76, -0.08], "O45": [0.92, 1.02, 5.62], "O46": [6.13, 3.54, 0.57], "O47": [4.49, 6.98, 8.62], "O48": [0.6, 3.12, 3.19], "O49": [7.37, 3.16, 8.56], "O51": [10.79, 3.55, 5.6], "O52": [9.52, 1.16, 6.98], "O54": [0.93, 1.44, 8.59], "O55": [1.13, 6.92, 7.25], "O56": [3.44, 5.15, -0.11], "O57": [2.63, 0.09, 9.96], "O58": [0.07, 6.15, 9.46], "O59": [3.48, 3.68, 2.29], "O61": [10.9, 0.55, 2.8], "O62": [10.92, 0.95, 10.79], "O64": [2.36, 8.08, 9.31], "O65": [4.74, 4.2, 8.13], "O66": [5.48, 5.88, 4.79], "O68": [2.37, 7.08, 1.19], "O69": [2.57, 5.85, 3.66], "O70": [3.52, 2.45, 10.05], "O71": [8.53, 1.92, 10.52], "O72": [9.35, -0.14, 9.03], "O73": [9.24, 1.55, 4.31], "O75": [7.12, 8.36, 9.59], "O76": [3.3, 2.51, 4.56], "O77": [5.59, 3.18, 5.56], "O80": [0.32, 5.94, 2.29], "O81": [8.35, 5.51, 9.55], "O82": [10.38, 8.58, 3.23], "O84": [8.0, 9.86, 3.42], "O85": [4.95, 9.81, 5.78], "O88": [3.31, 5.07, 5.96], "O89": [0.58, 5.85, 5.26], "O90": [2.72, 1.38, 1.69], "Zr91": [4.14, 4.37, 4.17], "Zr92": [4.35, 6.97, 0.15], "Zr93": [8.44, 7.81, 2.68], "Zr94": [4.93, 5.95, 6.96], "Zr95": [7.34, 2.52, 3.98], "Zr96": [1.8, 1.42, 3.53], "Zr97": [1.29, 7.76, 2.86], "Zr98": [9.86, 2.08, 1.7], "Zr101": [7.03, 10.32, 1.47], "Zr102": [6.9, 9.6, 5.31], "Zr103": [10.52, 7.59, 5.78], "Zr104": [9.91, 1.85, 8.91], "Zr106": [0.4, 4.92, 7.36], "Zr107": [4.67, 2.25, 1.46], "Zr109": [2.26, 5.08, 1.62], "Zr110": [10.04, 5.37, 10.89], "C111": [1.07, 3.6, 0.39]}}, {"charge": "−2", "unpaired_electrons": 0, "carriers": "on or beside the defect", "formation_energy_in_r2scan_ev": 10.35, "correction_included_in_hse06_ev": 0.3, "bonds_of_the_added_C": "O at 1.43, Zr at 2.19, Zr at 2.22, Al at 2.22 Å", "other_minima": [{"uncorrected_energy_over_this_in_hse06_ev": 0.33, "unpaired_electrons": 0}], "unpaired_electrons_tried_in_either_method": [0, 2], "starts": {"HSE06": 2, "r²SCAN": 36}, "largest_force_ev_per_angstrom": 0.039, "relaxed_positions_of_atoms_that_moved_over_0.15_angstrom": {"Al1": [3.32, 3.95, 9.16], "Al3": [6.37, 8.62, 8.06], "Al5": [7.23, 2.49, -0.31], "Al8": [7.53, 6.88, 10.26], "Al10": [3.83, 9.64, 2.43], "Al11": [1.87, 1.62, 10.68], "Al13": [10.01, 9.94, 10.52], "Al14": [8.35, 4.74, 7.99], "Al15": [10.3, 1.88, 5.62], "Al16": [9.75, 10.34, 3.77], "Al17": [2.3, 9.09, 0.21], "Al19": [0.6, 7.72, 8.88], "Al20": [1.67, 11.18, 7.13], "O21": [8.82, 6.95, 11.49], "O22": [9.43, 9.5, 5.45], "O23": [6.92, 4.85, 6.93], "O25": [10.4, 8.6, 7.57], "O26": [4.74, 6.04, 2.16], "O27": [9.23, 6.1, 6.71], "O29": [7.16, 1.68, 2.2], "O30": [6.46, 7.34, 6.84], "O31": [5.12, 0.3, 2.25], "O32": [6.23, 6.13, 0.24], "O33": [1.89, 4.08, 8.2], "O34": [9.76, 3.73, 7.87], "O35": [9.41, 4.05, 1.96], "O36": [2.42, 9.57, 6.91], "O37": [4.1, 8.86, 0.75], "O38": [6.53, 0.97, 4.83], "O39": [7.0, 7.88, 4.36], "O41": [-0.22, 3.44, -0.22], "O42": [8.89, 9.61, 1.09], "O43": [0.49, 8.74, -0.12], "O45": [0.88, 0.98, 5.56], "O46": [6.19, 3.58, 0.58], "O47": [4.46, 6.95, 8.61], "O48": [0.74, 3.21, 3.32], "O49": [7.41, 3.12, 8.63], "O51": [10.8, 3.53, 5.59], "O52": [9.37, 1.17, 6.91], "O54": [0.78, 1.38, 8.34], "O55": [1.15, 6.91, 7.23], "O56": [3.43, 5.12, -0.12], "O57": [2.6, 0.11, 9.93], "O58": [0.1, 6.11, 9.44], "O59": [3.54, 3.67, 2.27], "O60": [6.52, 8.45, 1.96], "O61": [10.99, 0.64, 2.73], "O62": [11.02, 0.9, 10.66], "O63": [7.19, 6.06, 2.82], "O64": [2.34, 8.08, 9.28], "O65": [4.75, 4.15, 8.15], "O66": [5.49, 5.9, 4.8], "O68": [2.37, 7.01, 1.18], "O69": [2.6, 5.84, 3.67], "O71": [8.59, 1.84, 10.67], "O72": [9.31, -0.15, 9.0], "O73": [9.23, 1.58, 4.24], "O75": [7.12, 8.35, 9.56], "O76": [3.38, 2.52, 4.57], "O77": [5.66, 3.15, 5.58], "O79": [8.38, 4.21, 4.58], "O80": [0.33, 5.96, 2.3], "O81": [8.36, 5.52, 9.53], "O82": [10.43, 8.63, 3.19], "O83": [5.84, 3.67, 3.01], "O84": [8.05, 9.94, 3.36], "O85": [5.01, 9.78, 5.76], "O88": [3.31, 5.05, 5.97], "O89": [0.59, 5.84, 5.26], "O90": [2.79, 1.36, 1.78], "Zr91": [4.15, 4.41, 4.15], "Zr92": [4.33, 6.93, 0.14], "Zr93": [8.47, 7.86, 2.64], "Zr94": [4.95, 5.9, 6.97], "Zr95": [7.33, 2.56, 3.98], "Zr96": [1.88, 1.42, 3.62], "Zr97": [1.33, 7.72, 2.85], "Zr98": [10.38, 2.31, 1.51], "Zr101": [7.05, 10.37, 1.45], "Zr102": [6.98, 9.66, 5.25], "Zr103": [10.54, 7.61, 5.74], "Zr104": [9.88, 1.84, 8.84], "Zr106": [0.41, 4.89, 7.36], "Zr107": [4.88, 2.23, 1.56], "Zr109": [2.24, 4.99, 1.6], "Zr110": [10.04, 5.36, 10.89], "C111": [0.98, 3.49, 0.55]}}, {"charge": "−3", "unpaired_electrons": 1, "carriers": "on or beside the defect", "formation_energy_in_r2scan_ev": 13.31, "correction_included_in_hse06_ev": 0.55, "bonds_of_the_added_C": "Zr at 2.11, Zr at 2.29, Zr at 2.42, Zr at 2.69 Å", "atoms_with_most_spin": [{"atom": "C111", "spin": 0.74}, {"atom": "Zr98", "spin": 0.12, "from_the_added_atom_angstrom": 2.1, "bonds": "O at 2.00, O at 2.10, C at 2.11, O at 2.13, O at 2.14, O at 2.17 Å"}], "other_minima": [{"uncorrected_energy_over_this_in_hse06_ev": 0.47, "unpaired_electrons": 1}], "unpaired_electrons_tried_in_either_method": [1], "starts": {"HSE06": 2, "r²SCAN": 36}, "largest_force_ev_per_angstrom": 0.019, "relaxed_positions_of_atoms_that_moved_over_0.15_angstrom": {"Al1": [3.18, 3.85, 9.1], "Al2": [6.42, 5.03, 1.58], "Al3": [6.37, 8.71, 8.01], "Al5": [7.43, 2.86, 0.12], "Al8": [7.38, 7.12, 10.23], "Al9": [6.02, 3.21, 7.48], "Al10": [3.93, 9.42, 2.34], "Al11": [1.85, 1.32, 10.44], "Al13": [9.99, 9.87, 10.55], "Al14": [8.12, 4.64, 8.22], "Al15": [10.3, 1.84, 5.67], "Al16": [9.73, 10.31, 3.82], "Al17": [2.31, 8.9, 0.26], "Al19": [0.55, 7.7, 8.91], "Al20": [1.73, 11.19, 7.19], "O21": [8.73, 7.12, 11.41], "O22": [9.51, 9.49, 5.48], "O23": [6.91, 4.8, 6.97], "O24": [3.18, 0.0, 4.37], "O25": [10.42, 8.63, 7.62], "O26": [4.83, 5.95, 2.19], "O27": [9.32, 6.21, 6.63], "O28": [5.99, 0.9, -0.24], "O29": [7.13, 1.74, 1.81], "O30": [6.46, 7.27, 6.99], "O31": [5.03, 0.23, 2.13], "O32": [6.17, 6.19, 0.16], "O33": [1.76, 4.04, 8.12], "O34": [9.68, 3.84, 8.24], "O35": [9.29, 3.21, 2.72], "O36": [2.4, 9.55, 6.95], "O37": [4.09, 8.55, 0.77], "O38": [6.43, 1.13, 4.57], "O39": [7.04, 7.97, 4.44], "O41": [-2.78, 4.47, 0.96], "O42": [8.83, 9.67, 1.08], "O43": [0.47, 8.66, -0.06], "O45": [0.95, 1.09, 5.67], "O46": [5.8, 3.57, 0.49], "O47": [4.3, 6.8, 8.61], "O49": [7.23, 3.22, 8.86], "O51": [10.62, 3.54, 5.66], "O52": [9.61, 1.2, 7.11], "O54": [1.05, 1.31, 8.65], "O55": [1.14, 6.92, 7.26], "O56": [3.15, 4.92, -0.11], "O57": [2.76, -0.13, 10.0], "O58": [-0.01, 6.1, 9.39], "O59": [3.54, 3.68, 2.23], "O60": [6.49, 8.45, 1.97], "O61": [10.98, 0.71, 2.91], "O62": [11.06, 0.74, 10.76], "O63": [7.24, 6.14, 2.83], "O64": [2.28, 7.97, 9.31], "O65": [4.65, 4.13, 8.19], "O66": [5.54, 5.94, 4.81], "O67": [2.13, 9.28, 2.08], "O68": [2.2, 6.83, 1.19], "O69": [2.5, 5.87, 3.59], "O70": [3.38, 2.3, 9.99], "O71": [8.84, 2.02, 10.66], "O72": [9.35, -0.11, 9.07], "O73": [9.09, 1.31, 4.55], "O75": [6.95, 8.67, 9.65], "O76": [3.4, 2.55, 4.46], "O79": [8.25, 4.27, 4.68], "O80": [0.03, 5.83, 2.27], "O81": [8.28, 6.01, 9.23], "O82": [10.41, 8.66, 3.13], "O83": [5.94, 3.66, 3.0], "O84": [8.04, 9.97, 3.3], "O88": [3.33, 5.06, 5.87], "O90": [2.55, 1.42, 1.68], "Zr91": [4.24, 4.45, 4.06], "Zr92": [4.19, 6.65, 0.14], "Zr93": [8.44, 7.91, 2.66], "Zr96": [1.97, 1.4, 3.63], "Zr97": [1.24, 7.61, 2.83], "Zr98": [10.58, 2.25, 1.53], "Zr99": [7.61, 6.12, 5.34], "Zr103": [10.58, 7.64, 5.75], "Zr104": [10.05, 1.88, 9.01], "Zr106": [0.27, 4.98, 7.41], "Zr107": [4.75, 2.22, 1.46], "Zr108": [10.2, 4.62, 3.93], "Zr109": [1.96, 4.78, 1.66], "Zr110": [9.69, 5.42, 10.73], "C111": [0.55, 3.61, 0.29]}}, {"charge": "−4", "unpaired_electrons": 0, "carriers": "on or beside the defect", "lowest_of_the_charges_tried_at_fermi_levels": "above 3.79 eV", "formation_energy_in_r2scan_ev": 15.84, "correction_included_in_hse06_ev": 1.28, "bonds_of_the_added_C": "Zr at 2.10, Zr at 2.14, Zr at 2.35, Zr at 2.57 Å", "unpaired_electrons_tried_in_either_method": [0], "starts": {"HSE06": 1, "r²SCAN": 43}, "largest_force_ev_per_angstrom": 0.04, "relaxed_positions_of_atoms_that_moved_over_0.15_angstrom": {"Al1": [3.13, 3.84, 9.03], "Al4": [2.3, 6.46, 5.49], "Al5": [7.36, 2.63, 0.03], "Al9": [6.03, 3.17, 7.42], "Al10": [3.94, 9.4, 2.32], "Al11": [1.84, 1.37, 10.46], "Al12": [5.72, 7.14, 3.29], "Al13": [10.03, 9.89, 10.53], "Al14": [7.96, 4.56, 8.66], "Al15": [10.33, 1.91, 5.66], "Al16": [9.74, 10.34, 3.8], "Al17": [2.31, 8.93, 0.22], "Al19": [0.61, 7.8, 8.78], "Al20": [1.74, 11.2, 7.2], "O21": [8.77, 7.0, 11.44], "O22": [9.42, 9.6, 5.46], "O23": [6.92, 4.82, 7.15], "O24": [3.2, 0.02, 4.35], "O25": [10.57, 8.78, 7.47], "O26": [4.77, 5.97, 2.21], "O27": [9.4, 6.42, 6.57], "O29": [7.12, 1.71, 1.89], "O30": [6.47, 7.32, 6.99], "O31": [5.06, 0.2, 2.11], "O32": [6.17, 6.15, 0.15], "O33": [1.72, 4.1, 8.04], "O34": [9.63, 3.94, 8.33], "O35": [9.1, 3.48, 2.56], "O36": [2.47, 9.59, 6.96], "O37": [4.09, 8.55, 0.74], "O38": [6.51, 1.09, 4.62], "O39": [7.08, 7.9, 4.43], "O40": [4.33, 8.32, 3.65], "O41": [-2.58, 4.3, 0.24], "O42": [8.93, 9.57, 1.12], "O43": [0.5, 8.7, -0.15], "O45": [0.95, 1.11, 5.67], "O46": [5.89, 3.57, 0.54], "O47": [4.36, 6.82, 8.61], "O49": [7.17, 2.97, 8.78], "O50": [1.78, 8.13, 4.79], "O51": [10.62, 3.61, 5.68], "O52": [9.59, 1.28, 7.08], "O54": [1.03, 1.33, 8.64], "O55": [1.21, 6.95, 7.13], "O56": [3.19, 4.89, -0.16], "O57": [2.76, -0.09, 9.99], "O58": [0.05, 6.21, 9.26], "O59": [3.51, 3.67, 2.21], "O61": [11.04, 0.62, 2.85], "O62": [11.07, 0.77, 10.78], "O63": [7.21, 6.07, 2.72], "O64": [2.33, 7.99, 9.27], "O65": [4.63, 4.07, 8.14], "O66": [5.57, 5.91, 4.83], "O67": [2.14, 9.2, 2.06], "O68": [2.21, 6.74, 1.16], "O69": [2.57, 5.91, 3.65], "O70": [3.39, 2.32, 9.97], "O71": [8.76, 1.78, 10.68], "O72": [9.39, -0.11, 9.03], "O73": [9.21, 1.46, 4.39], "O76": [3.41, 2.56, 4.46], "O78": [3.33, 1.44, 7.25], "O79": [8.24, 4.26, 4.8], "O80": [0.09, 5.78, 2.25], "O81": [8.31, 6.21, 9.1], "O82": [10.44, 8.57, 3.34], "O88": [3.33, 5.07, 5.91], "O89": [0.59, 5.89, 5.16], "O90": [2.64, 1.39, 1.69], "Zr91": [4.17, 4.49, 4.06], "Zr92": [4.16, 6.63, 0.12], "Zr93": [8.48, 7.84, 2.64], "Zr95": [7.51, 2.65, 3.75], "Zr96": [1.95, 1.41, 3.6], "Zr97": [1.35, 7.47, 2.85], "Zr98": [10.41, 2.25, 1.57], "Zr99": [7.66, 6.12, 5.51], "Zr103": [10.62, 7.75, 5.58], "Zr104": [10.06, 1.93, 9.05], "Zr106": [0.2, 5.06, 7.41], "Zr107": [4.76, 2.2, 1.51], "Zr108": [10.17, 4.64, 3.91], "Zr109": [1.86, 4.63, 1.55], "Zr110": [9.83, 5.37, 10.58], "C111": [0.5, 3.51, 0.33]}}]}